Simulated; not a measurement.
{"formula": "Pt2B", "space_group": "P2_1/c", "property": "orbital make-up of the electronic states", "method": {"name": "r²SCAN, with Löwdin's projections of the states", "program": "our DFT code", "known_error": "In our tests on 61 crystals, our DFT code and VASP agreed within 0.05 eV on a centre and 1 point on a share nine times in ten, but another choice of orbitals often changes a share by 10 to 60% of itself, and typically moves a centre by 0.1 eV, or by 0.3 for an early metal's d and 0.7 for a metal's p."}, "notes": ["Our DFT code projects the states on free atoms' orbitals, made orthogonal by Löwdin's method, and our own script averages over energy, so counts and shares are approximate.", "A shell's centre is the mean energy of the middle 80% of its filled states, over all its element's atoms, and its marks are the means around their 10% and 90% points. Its count includes its share of the bonds, so a formally empty shell has one too.", "Energies are from the Fermi level, and states are counted down to −12 eV, or −17 for B 2p. A shell may have gaps between its marks, so its centre is a mean and needn't be a level. Weight in a distant band can pull a mark far out, and the centre too.", "Densities of states are of both spins, and are converged to about 5%, except beside narrow peaks and in dips. Those at the Fermi level are averaged over about 0.1 eV, so beside a steep edge they take in its tail.", "The rest of the states lies in shells that aren't named, such as most elements' outer s, or in no orbital, as between the atoms. Most metals' empty p shells aren't projected on, so their neighbours' counts and shares take in part of that weight.", "These states are calculated without spin–orbit coupling, which would split Pt 5d."], "caution": "The crystal's structure or ground state is in some doubt; see the notes after the results.", "structure": {"cell": {"a": 5.455, "b": 5.321, "c": 5.477, "beta": 102.06}, "sites": [["Pt", "4e", 0.024, 0.2482, 0.4196], ["Pt", "4e", 0.4617, 0.7492, 0.5002], ["B", "4e", 0.2774, 0.0394, 0.7079]], "relaxed_in": "r²SCAN", "starting_structure": "a calculated one from the Alexandria database"}, "values": {"filled_shells": {"Pt 5d": {"electrons_per_atom": 8.8, "centre_eV": -4.06, "lower_mark_eV": -7.1, "upper_mark_eV": -1.5}, "B 2p": {"electrons_per_atom": 2.5, "centre_eV": -5.73, "lower_mark_eV": -7.9, "upper_mark_eV": -2.0}}, "states_at_the_fermi_level_per_eV_per_atom": 0.26, "mean_states_per_eV_per_atom_in_ranges_from_the_fermi_level": {"−1.5 to 0 eV": 0.48, "−0.3 to 0 eV": 0.3, "0 to 0.3 eV": 0.23, "0 to 1.5 eV": 0.28}, "shares_at_the_fermi_level_percent": {"Pt 5d": 60, "B 2p": 20, "the rest": 20}, "states_at_the_fermi_level_per_eV_per_atom_of_its_element": {"Pt 5d": 0.24, "B 2p": 0.16}}, "ground_state": {"method": "r²SCAN", "program": "our DFT code", "energy_above_hull_meV_per_atom": 30, "magnetic_order": "none"}, "notes_on_the_results": {"notes": ["Within 1.5 eV of the Fermi level the density of states, per eV and atom and averaged over about 0.1 eV, is highest (0.87) at the lower end of that range. Within 1.5 eV of the Fermi level it is lowest (0.20) at +0.35 eV.", "The remaining notes are on the crystal's structure and ground state.", "The crystal lies 30 meV per atom above another structure of this formula, one built by analogy with a form of Pd₂B, in space group Pnnm."]}, "run_times": {"this_property": ["Our DFT code, r²SCAN single point with density of states (12 atoms, 7×7×7 k-mesh, 1,872-point k-mesh for the density of states): 38 s on 16 vCPUs (AMD EPYC)."]}}